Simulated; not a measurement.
{"formula": "CaNiP2O7", "space_group": "P2_1/c", "property": "magnetic ground state among collinear orders", "method": {"name": "r²SCAN+U (U = 2.4 eV on Ni)", "program": "dft", "known_error": "On oxides and halides with a U in our tests, it told rightly whether a magnet has a net moment or is an antiferromagnet in 158 of 184, missed measured ordered moments by 0.3 μB on average, and gave an order to 10 of 11 that really have none. Its competing phases and elements may have used any of our builds. Put on one zero, their energies agreed within 0.13 meV per atom in nine of ten, but about one magnetic run in fifty ended in another state."}, "notes": ["The moments are spins alone, and a site's is that within a sphere whose radius is about 0.4 of its atom's shortest bond.", "A label such as O7 counts that element's sites, in the structure's order.", "In our tests on oxides of divalent Mn or Ni, the gap in r²SCAN with a U was mostly too narrow, by up to 1.8 eV."], "caution": "Some of these results are doubtful; see the notes after them.", "structure": {"cell": {"a": 7.237, "b": 8.651, "c": 8.998, "beta": 116.51}, "sites": [["Ca", "4e", 0.2342, 0.0482, 0.3943], ["Ni", "4e", 0.2713, 0.07, 0.8823], ["P", "4e", 0.0264, 0.7524, 0.9642], ["P", "4e", 0.4579, 0.7279, 0.266], ["O", "4e", 0.0395, 0.1063, 0.643], ["O", "4e", 0.0601, 0.6063, 0.3806], ["O", "4e", 0.1107, 0.2232, 0.9506], ["O", "4e", 0.2446, 0.6915, 0.1057], ["O", "4e", 0.3874, 0.2373, 0.305], ["O", "4e", 0.4459, 0.6249, 0.852], ["O", "4e", 0.4866, 0.5841, 0.374]], "relaxed_in": "r²SCAN+U (U = 2.4 eV on Ni)", "starting_structure": "a calculated one from the Materials Project"}, "values": {"magnetic_order": "antiferromagnetic", "kind_of_order_is_decided_in_this_method": false, "net_moment_μB_per_formula_unit": 0.0, "site_moments_μB": {"Ni": [1.75, -1.75], "O7": [0.04, -0.04]}, "list_of_orders": [{"order": "spins opposed in none of the Ni–Ni pairs at 3.26 Å, all at 5.37 Å and all at 5.47 Å", "energy_meV_per_magnetic_atom": -1.1}, {"order": "the ground state's order (spins opposed in none of the Ni–Ni pairs at 3.26 Å, none at 5.37 Å and all at 5.47 Å)", "energy_meV_per_magnetic_atom": -1.0}, {"order": "spins opposed in all of the Ni–Ni pairs at 3.26 Å, none at 5.37 Å and none at 5.47 Å", "energy_meV_per_magnetic_atom": -1.0}, {"order": "spins opposed in all of the Ni–Ni pairs at 3.26 Å, all at 5.37 Å and none at 5.47 Å", "energy_meV_per_magnetic_atom": -0.8}, {"order": "parallel spins", "energy_meV_per_magnetic_atom": 0}]}, "ground_state": {"method": "r²SCAN+U", "program": "dft", "energy_above_hull_meV_per_atom": 27}, "notes_on_the_results": {"notes": ["By their coarse meshes of k-points, the list's energies can be several meV off.", "Another structure of this formula, a measured one (COD 1537178) in space group P-1, lies 22 meV per atom below the crystal.", "The magnetic order is undecided, since the lowest states are too close to rank with confidence. One of them has a net moment of 1.0 μB per formula unit, and the values are for another. Spins are parallel out to 5.37 Å, and opposed in all of the Ni–Ni pairs at 5.47 Å and in all at 5.61 Å. The spins form (001) layers 1.9 to 2.1 Å apart, two up and two down.", "This is the lowest state found from 14 collinear starts. The list's distances and energies, per Ni, are from rougher runs with fewer k-points, on the structure relaxed from parallel spins. With the full k-points, and relaxed only where that promised a gain, this state lies 1.0 meV per Ni below parallel spins. Relaxing this order promised next to no gain, so its structure is the one to which the parallel start relaxed. The order that is lowest in the list has no final run to set against this one, so the pattern of the opposed spins is in doubt. In the rougher runs, an opposed order at −0.7 meV per Ni has a gap in r²SCAN+U that is 0.10 eV wider than parallel spins'. The list leaves out further states, from −0.7 up."]}}